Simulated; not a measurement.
{"formula": "VCoAs", "space_group": "Pnma", "property": "band gap", "method": {"name": "HSE06, without phonons or spin–orbit coupling", "program": "dft", "known_error": "In our tests HSE06 closed several narrow gaps, of up to 0.3 eV, and an optical one of 0.75 eV. A zero can also be false where the real crystal has a lower symmetry."}, "notes": ["The run keeps the crystal's symmetry, so it could miss a gap that needs orbitals or charges to order.", "The remaining notes are on the crystal's structure and ground state.", "r²SCAN can choose the wrong magnetic order, or give one to a crystal that really has none."], "caution": "Some of these results are doubtful; see the notes after them.", "values": {"band_gap_eV": 0.0}, "structure": {"cell": {"a": 6.032, "b": 3.73, "c": 6.866}, "sites": [["V", "4c", 0.0241, 0.25, 0.1793], ["Co", "4c", 0.1406, 0.25, 0.5601], ["As", "4c", 0.2629, 0.25, 0.8767]], "relaxed_in": "r²SCAN", "starting_structure": "a calculated one from the Materials Project"}, "ground_state": {"method": "r²SCAN", "program": "dft", "energy_above_hull_meV_per_atom": 0, "band_gap_eV": 0.23, "magnetic_order": "antiferromagnetic"}, "notes_on_the_results": {"notes": ["The valence and conduction bands overlap, by at least 0.28 eV.", "The moments change markedly in HSE06: one on Co is 1.15 μB, against 0.28 μB in r²SCAN.", "The remaining notes are on the crystal's structure and ground state.", "Learned potentials relaxed some other structures of this formula and put them higher, and DFT didn't calculate them, so one may still be lower.", "Calculated moments can open a gap as narrow as this crystal's in one that is really a metal, as r²SCAN's do in TaSe₂, though a real gap may also be wider."]}, "run_times": {"this_property": ["HSE06 single point with band energies (12 atoms, 54 k-points, bands at 10 k-points, spin-polarised): 11 min on 16 vCPUs (AMD EPYC).", "HSE06 single point (12 atoms, 54 k-points, spin-polarised): 12 min on 16 vCPUs (AMD EPYC).", "Together these used 6.1 vCPU-hours."]}}